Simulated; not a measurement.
{"formula": "Sc7Co2Te2", "space_group": "Imm2", "property": "a calculation that gave no result", "of": {"calculation": "the analysis of the Fermi level"}, "method": {"name": "the analysis of the Fermi level, for the crystal as relaxed in r²SCAN", "program": "dft"}, "caution": "The crystal's structure or ground state is in some doubt; see the notes after the results.", "structure": {"cell": {"a": 3.646, "b": 14.533, "c": 8.848}, "sites": [["Sc", "2a", 0, 0, 0], ["Sc", "4d", 0, 0.1361, 0.417], ["Sc", "4d", 0, 0.3134, 0.6262], ["Sc", "4d", 0, 0.3501, 0.2702], ["Co", "4d", 0, 0.2369, 0.9354], ["Te", "2a", 0, 0, 0.6654], ["Te", "2b", 0, 0.5, 0.7638]], "relaxed_in": "r²SCAN", "starting_structure": "a calculated one, made by putting other elements into a structure from the Materials Project or the Crystallography Open Database and relaxing it with the learned potential PET-OMat"}, "ground_state": {"method": "r²SCAN", "program": "dft", "energy_above_hull_meV_per_atom": 30, "magnetic_order": "antiferromagnetic"}, "notes_on_the_results": {"notes": ["The DFT code has no result, since this run didn't finish.", "The remaining notes are on the crystal's structure and ground state.", "DFT often gives a metal weak moments that the real one lacks, so this one's may not be real.", "In its magnetic order, a distortion shifts atoms by up to 0.02 Å, which is averaged out in the structure that is given."]}, "run_times": {"this_calculation": ["r²SCAN single point with density of states, with its SCF unconverged, 2 runs (22 atoms, 10×10×10 k-mesh, 19×19×19 k-mesh for the density of states, spin-polarised): 3.2 to 6.3 h each on 32 vCPUs (AMD EPYC).", "r²SCAN single point with density of states, out of memory (22 atoms, 10×10×10 k-mesh, 19×19×19 k-mesh for the density of states, spin-polarised): 6 s on 32 vCPUs (AMD EPYC).", "Together these used 306 vCPU-hours."]}}